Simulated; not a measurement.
{"formula": "TbPO4", "space_group": "I4_1/amd", "property": "the elastic constants, and the bulk, shear and Young's moduli", "method": {"name": "small strains, starting from the crystal as relaxed in PBE", "program": "our DFT code", "run_in": "PBE", "as_run": ["Our DFT code strained the relaxed crystal, in PBE."], "by_quantity": ["bulk modulus: PBE, Hill's mean"], "in_general": "The cell is strained slightly along each independent direction, its atoms are relaxed, and the elastic constants are read from the stresses, in the ground state's own method and magnetic order. The moduli are Hill's means for a dense polycrystal at 0 K. They say how a perfect crystal gives at first, and nothing of when it yields or breaks. Our DFT code, VASP or ABINIT gives the forces and stresses, and our own scripts fit the constants to them. Outside our DFT code they also relax the atoms, and they correct VASP's stress for its cutoff.", "caveats": ["Our PAW files hold the 4f electrons of Tb in the core, as those of a trivalent ion, so its 4f moments and levels are left out unless a method treats that shell by name."]}, "notes": ["Our DFT code strained the relaxed crystal, in PBE."], "caution": "Some of these results are doubtful; see the notes after them.", "structure": {"origin_choice": 2, "cell": {"a": 7.005, "c": 6.081}, "sites": [["Tb", "4a", 0, 0.75, 0.125], ["P", "4b", 0, 0.25, 0.375], ["O", "16h", 0, 0.0763, 0.2153]], "relaxed_in": "PBE", "starting_structure": "a measured one from the Crystallography Open Database"}, "values": {"bulk_modulus_in_GPa": 134, "shear_modulus_in_GPa": 59, "Young's_modulus_in_GPa": 154}, "notes_on_the_results": {"notes": ["Elastic constants in GPa (atoms relaxed under strains of about 1%, x along a and y in the plane of a and b): C₁₁ = 243, C₁₂ = 26.6, C₁₃ = 91.9, C₃₃ = 347, C₄₄ = 67.1, C₆₆ = 16.9.", "A polycrystal, by Hill's mean: bulk modulus 134 GPa, shear modulus 58.8 GPa, Young's modulus 154 GPa, Poisson's ratio 0.31. The crystal is so anisotropic that the mean is only a rough guide, since Reuss's and Voigt's bounds put the shear modulus between 45.8 and 71.7 GPa."]}, "run_times": {"this_calculation": ["Our DFT code, PBE relaxation in a fixed cell for the elastic constants, 4 runs (12 atoms, 5×5×5 k-mesh): from 11 s (4 steps) to 28 s (7 steps) on 4 vCPUs (AMD EPYC), summing to 77 s."]}}